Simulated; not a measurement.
{"formula": "LaY4Ag5", "space_group": "P4/mmm", "property": "orbital make-up of the electronic states", "method": {"name": "r²SCAN, with Löwdin's projections of the states", "program": "our DFT code", "known_error": "In our tests on 61 crystals, our DFT code and VASP agreed within 0.05 eV on a centre and 1 point on a share nine times in ten, but another choice of orbitals often changes a share by 10 to 60% of itself, and typically moves a centre by 0.1 eV, or by 0.3 for an early metal's d and 0.7 for a metal's p."}, "notes": ["Our DFT code projects the states on free atoms' orbitals, made orthogonal by Löwdin's method, and our own script averages over energy, so counts and shares are approximate.", "A shell's centre is the mean energy of the middle 80% of its filled states, over all its element's atoms, and its marks are the means around their 10% and 90% points. Its count includes its share of the bonds, so a formally empty shell has one too.", "Energies are from the Fermi level, and states are counted down to −12 eV, or −17 for La 5d and Y 4d. A shell may have gaps between its marks, so its centre is a mean and needn't be a level. Weight in a distant band can pull a mark far out, and the centre too.", "Densities of states are of both spins, and are converged to about 5%, except beside narrow peaks and in dips. Those at the Fermi level are averaged over about 0.1 eV, so beside a steep edge they take in its tail.", "The rest of the states lies in shells that aren't named, such as most elements' outer s, or in no orbital, as between the atoms. Most metals' empty p shells aren't projected on, so their neighbours' counts and shares take in part of that weight.", "The d shells of La and Y are wide enough to take in part of the neighbours' states, so their weight in the filled states and at the Fermi level can be too high.", "The f shell of La is empty in the free atom, so its count is mixed in from other states, and its weight in the filled states and at the Fermi level depends much on the projection."], "values": {"filled_shells": {"La 5d": {"electrons_per_atom": 2.3, "centre_eV": -1.6, "lower_mark_eV": -4.8, "upper_mark_eV": -0.2}, "La 4f": {"electrons_per_atom": 0.1, "centre_eV": -1.4, "lower_mark_eV": -5.2, "upper_mark_eV": -0.1}, "Y 4d": {"electrons_per_atom": 2.1, "centre_eV": -1.9, "lower_mark_eV": -5.3, "upper_mark_eV": -0.3}, "Ag 4d": {"electrons_per_atom": 9.7, "centre_eV": -5.19, "lower_mark_eV": -5.5, "upper_mark_eV": -4.7}}, "states_at_the_fermi_level_per_eV_per_atom": 0.62, "mean_states_per_eV_per_atom_in_ranges_from_the_fermi_level": {"−1.5 to 0 eV": 0.6, "−0.3 to 0 eV": 0.69, "0 to 0.3 eV": 0.68, "0 to 1.5 eV": 0.96}, "shares_at_the_fermi_level_percent": {"Y 4d": 49, "La 5d": 21, "Ag 4d": 5, "La 4f": 2, "the rest": 23}, "states_at_the_fermi_level_per_eV_per_atom_of_its_element": {"La 5d": 1.31, "La 4f": 0.1, "Y 4d": 0.76, "Ag 4d": 0.057}}, "structure": {"cell": {"a": 3.651, "c": 18.421}, "sites": [["La", "1a", 0, 0, 0], ["Y", "2g", 0, 0, 0.2071], ["Y", "2g", 0, 0, 0.4024], ["Ag", "1d", 0.5, 0.5, 0.5], ["Ag", "2h", 0.5, 0.5, 0.1146], ["Ag", "2h", 0.5, 0.5, 0.3042]], "relaxed_in": "r²SCAN", "starting_structure": "a calculated one from the Open Quantum Materials Database"}, "ground_state": {"method": "r²SCAN", "program": "our DFT code", "energy_above_hull_meV_per_atom": 3, "magnetic_order": "none"}, "notes_on_the_results": {"notes": ["Within 1.5 eV of the Fermi level the density of states, per eV and atom and averaged over about 0.1 eV, is highest (1.86) at +0.65 eV. It stays above half of that from +0.33 to +0.83 eV. Within 1.5 eV of the Fermi level it is lowest (0.19) at +1.00 eV."]}, "run_times": {"this_property": ["Our DFT code, r²SCAN single point with density of states (10 atoms, 300 k-points, 1,296-point k-mesh for the density of states): 24 s on 16 vCPUs (AMD EPYC)."]}}